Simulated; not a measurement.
{"property": "migration barrier, by several methods", "host": "SiC", "host_structure": "3C", "defect": "interstitial Ta", "charge": 4, "unpaired_electrons": 1, "definition": "The highest point of the lowest path that was found on which the guest can travel without end in at least one direction, counted from the defect's lowest form (a form is a relaxed local minimum), at a fixed charge and spin. As for diffusion in equilibrium, the path needn't pass through that form, though a guest that starts there has to get out of it first. The guest may take a host atom's site while that atom stays beside it (within 3.3 Å for the lowest form, unless the path has a lower one, and about 4.7 Å on the way, or 0.3 Å more in the larger cell). It leaves out the energy to form the defect, and any trapping at others. That path is r²SCAN's, for travel in all three dimensions. A rough first look in r²SCAN tried the charges +4, +3, +2, +1 and 0. This one was taken as the lowest of those over part of the gap. It needn't be the stable one at a given Fermi level.", "in_every_method": "The structures are r²SCAN's, in fixed supercells on the host's r²SCAN lattice, and the other methods' values are at those. A method shares the doubts of those that it builds on. There is no zero-point, thermal or spin–orbit term, and the two functionals have no added dispersion term. The number of unpaired electrons is held. A charged cell has a uniform background, and no correction, which would nearly cancel in a barrier.", "check_against_measurements": "Only the two functionals were set against measurements of anything like this defect. The search can miss a lower form or path, which no later method would mend, and a measured barrier can include trapping or be along a harder direction.", "methods": [{"method": "r²SCAN", "program": "dft", "how": "Plane-wave PAW DFT, on the host's r²SCAN lattice, with the supercell fixed and all atoms free. Forms were relaxed from many starts and joined by climbing-image elastic bands, in r²SCAN at 420 eV, in 128 sites with one mean-value k-point. The search then went on from its low forms and hops in 250 sites with one mean-value k-point. In all it took 88 relaxations and 69 bands in r²SCAN. r²SCAN's barrier is from single points on the deciding structures, at 520 eV with 2×2×2 k-points. Those runs were made earlier, and aren't among the times below.", "known_error": "It missed 10 loosely measured barriers of interstitials, most in nitrides, by 0.43 eV on average (at worst 1.15 too low).", "barrier_eV": 2.41}, {"method": "HSE06", "program": "dft", "how": "r²SCAN's value, plus the change from r²SCAN to HSE06 in self-consistent single points, in 128 sites at 520 eV with one mean-value k-point.", "known_error": "With its own structures it did about as well as r²SCAN on those.", "barrier_eV": 2.46}, {"method": "RPA+ on r²SCAN's orbitals", "program": "dft", "how": "r²SCAN's value, plus the change from r²SCAN to exact exchange with random-phase correlation and a local short-range correction, evaluated once on r²SCAN's orbitals. That is for the whole cell of 128 sites at 500 eV, without the cores' correlation, at the one k-point (½, ½, 0).", "known_error": "It wasn't checked on this sort of defect, and was no nearer than r²SCAN to other guests' measured barriers. Another k-point moved its change by up to 0.24 eV in a test with a small gap, and by 0.03 or less in four others.", "barrier_eV": 2.33, "each_run_with_its_scf": ["37.4 minutes on 32 vCPUs, with 31 GiB", "30.4 minutes on 32 vCPUs, with 31 GiB"]}, {"method": "RPA+ on HSE06's orbitals", "program": "dft", "how": "HSE06's value, plus the change from HSE06 to exact exchange with random-phase correlation and a local short-range correction, evaluated once on HSE06's orbitals. That is for the whole cell of 128 sites at 500 eV, without the cores' correlation, at the one k-point (½, ½, 0).", "known_error": "It wasn't checked on this sort of defect, and was no nearer than r²SCAN to other guests' measured barriers. Other k-points moved its change by up to 0.05 eV in five hops in Si and Ge.", "barrier_eV": 2.33, "each_run_with_its_scf": ["38.0 minutes on 60 vCPUs, with 50 GiB", "41.5 minutes on 60 vCPUs, with 50 GiB"]}, {"method": "CCSD(T) embedded in RPA+", "program": "dft", "how": "The value in RPA+ on HSE06's orbitals, plus the change when coupled cluster with singles, doubles and perturbative triples replaces it for 57 electrons on and around 1 Ta, 1 Si and 6 C, in the same cell and at the same k-point. It keeps about 8 to 11 virtual natural orbitals for each occupied one, with an MP2 correction for more. The rest of the crystal stays in RPA+.", "known_error": "It wasn't checked on this sort of defect, and was no nearer than r²SCAN to other guests' measured barriers. A larger region or more virtual orbitals moved it by up to 0.03 eV in five simple closed-shell hops.", "barrier_eV": 2.39, "each_run_with_its_scf_and_rpa": ["91.7 minutes on 60 vCPUs, with 86 GiB", "90.9 minutes on 60 vCPUs, with 84 GiB"]}], "warnings_in_those_runs": {"correlation_precision": "With these settings, the correlated method runs partly below double precision."}, "structures": {"about": "r²SCAN's places in the smaller cell, in Å, of the atoms near the change, at the minimum and then at the saddle, where like atoms are paired by nearness. The saddle needn't lie beside the minimum, so the arrows needn't show a single hop, and an atom's periodic image may be nearer to the guest than the place that is shown. A star marks CCSD(T)'s region.", "unit_cell_ang": [[4.356, 0.0, 0.0], [0.0, 4.356, 0.0], [0.0, 0.0, 4.356]], "supercell_ang": [[0.0, 8.713, 8.713], [8.713, 0.0, 8.713], [8.713, 8.713, 0.0]], "atoms": ["Ta* 0.00 0.00 0.00 → 0.55 -0.78 0.51", "Si* -2.46 0.03 0.00 → -1.48 0.42 0.29", "C* -1.48 1.15 -1.12 → -1.53 1.27 -1.22", "C* -1.50 -1.10 1.12 → -1.50 -1.16 1.21", "C* -3.52 1.09 1.05 → -3.41 1.09 1.03", "C* -3.52 -1.02 -1.06 → -3.53 -1.06 -1.10", "C* 0.96 -1.19 -1.24 → 0.92 -1.18 -1.32", "C* 0.94 1.26 1.20 → 0.81 1.18 1.17", "Si -2.48 2.42 -0.02 → -2.53 2.44 -0.07", "Si 1.96 -2.20 -0.01 → 2.15 -2.39 -0.03", "Si -2.48 0.02 2.39 → -2.53 0.01 2.38", "Si -4.85 0.03 -0.01 → -4.64 0.01 -0.03", "Si -2.48 -2.36 0.01 → -2.53 -2.24 -0.03", "Si -2.48 0.04 -2.39 → -2.51 0.03 -2.26", "C 2.98 -1.05 1.08 → 2.95 -1.04 1.07", "C 0.80 -3.23 1.07 → 0.81 -3.19 1.07", "Si 1.95 0.03 2.22 → 1.98 0.09 2.35", "Si -0.26 -2.18 2.21 → -0.32 -2.26 2.35", "C 0.80 -1.04 3.26 → 0.80 -1.06 3.28", "Si -0.27 2.25 2.21 → -0.31 2.26 2.22", "Si 1.96 0.04 -2.24 → 1.94 0.05 -2.26", "Si 1.95 2.26 -0.01 → 1.89 2.22 -0.02", "C -1.36 3.33 1.10 → -1.38 3.34 1.08", "C -1.36 1.14 3.28 → -1.38 1.13 3.30", "Si -0.28 -2.19 -2.24 → -0.31 -2.20 -2.26", "Si -0.26 2.24 -2.22 → -0.26 2.23 -2.21"]}, "run_times": ["r²SCAN single point, in the DFT code, 2 runs (129 atoms): 18 to 20 s each on 16 vCPUs (AMD EPYC).", "HSE06 single point, in the DFT code, 2 runs (129 atoms): 92 to 105 s each on 16 vCPUs (AMD EPYC).", "RPA+ single point on r²SCAN's orbitals, in the DFT code, 2 runs (129 atoms): 1,822 to 2,243 s each on 32 vCPUs (AMD EPYC).", "RPA+ single point on HSE06's orbitals, in the DFT code, with no result, 2 runs (129 atoms): 1,005 to 1,067 s each on 32 vCPUs (AMD EPYC).", "RPA+ single point on HSE06's orbitals, in the DFT code, 2 runs (129 atoms): 2,279 to 2,488 s each on 60 vCPUs (Intel Xeon).", "CCSD(T) within RPA+ single point on HSE06's orbitals, in the DFT code, 2 runs (129 atoms): 5,457 to 5,502 s each on 60 vCPUs (Intel Xeon)."]}